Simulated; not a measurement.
{"formula": "Sr8PdAu2", "space_group": "C2/m", "property": "plasma frequency and Fermi velocity", "method": {"name": "r²SCAN", "program": "The DFT code and BoltzTraP2 26.3.1", "known_error": "In our tests on 28 metals, its plasma frequencies missed the measured ones by 13% in the median and were mostly too high, most of all in the magnets Fe and FeSn, at 1.7 and 2.6 times the measured."}, "notes": ["BoltzTraP2 interpolated the bands from 7196 irreducible k-points. The sums over the Fermi surface are at 300 K, without spin–orbit coupling. The plasma frequency is Drude's, unscreened. All electrons are taken to have one mean free path λ, which isn't calculated. Correlations that make electrons heavier are left out."], "structure": {"cell": {"a": 13.513, "b": 9.655, "c": 7.477, "beta": 107.71}, "sites": [["Sr", "4i", 0.135, 0, 0.7497], ["Sr", "4i", 0.4219, 0, 0.2332], ["Sr", "8j", 0.1457, 0.2058, 0.253], ["Pd", "2a", 0, 0, 0], ["Au", "4i", 0.3139, 0, 0.5527]], "relaxed_in": "r²SCAN", "starting_structure": "a calculated one from the Alexandria database"}, "values": {"plasma_frequency_eV": 2.07, "rms_fermi_velocity_1e5_m_per_s": 3.28, "resistivity_times_mean_free_path_1e-16_ohm_m2": 40.5, "lowest_plasma_frequency_eV": 1.74, "highest_plasma_frequency_eV": 2.39, "resistivity_times_mean_free_path_along_best_axis_1e-16_ohm_m2": 31.7, "resistivity_times_mean_free_path_along_worst_axis_1e-16_ohm_m2": 52.9}, "ground_state": {"method": "r²SCAN", "program": "dft", "energy_above_hull_meV_per_atom": 21, "magnetic_order": "none"}, "notes_on_the_results": {"notes": ["The plasma frequency is 2.39 eV at 8° from c, 2.03 at 8° from the normal to the bc plane and 1.74 along b, with a root mean square of 2.07. On their own k-mesh, these sums have 0.65 states per eV and atom at the Fermi level.", "The resistivity times λ is 31.7 × 10⁻¹⁶ Ω m² at 7° from c, 42.2 at 7° from the normal to the bc plane and 52.9 along b, with a harmonic mean of 40.5."]}, "run_times": {"this_property": ["r²SCAN single point with band energies, 17 runs (11 atoms, 105 k-points): from 14 s (bands at 54 k-points) to 75 s (bands at 1,285 k-points) on 16 vCPUs (AMD EPYC), summing to 14 min.", "BoltzTraP2, band interpolation and Boltzmann transport, 5 runs (11 atoms): from 3 s (6 bands, 54 irreducible k-points) to 42 s (7 bands, 2,570 irreducible k-points) on 4 vCPUs (AMD EPYC), summing to 59 s.", "BoltzTraP2, band interpolation and Boltzmann transport (11 atoms, 7 bands, 7,196 irreducible k-points): 2.5 min on 32 vCPUs (Intel Xeon).", "Together these used 5.2 vCPU-hours."]}}